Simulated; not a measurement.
{"formula": "Sc2AuZn", "space_group": "P4/mmm", "property": "Bader charges", "method": {"name": "r²SCAN, with Bader's analysis of the density", "program": "our DFT code", "known_error": "In our tests on over 100 crystals, our DFT code's and VASP's mean charges of an element differed by 0.01 e in the median, and by about 0.3 e at most, in perchlorates, where our DFT code's match a calculation with all the electrons."}, "notes": ["A Bader charge is not an oxidation state: in a salt it's usually smaller, and in an alloy it also counts how the atoms share the space.", "Our own script averages the atoms' charges, and gives any maximum of the density on a bond between two like atoms of a non-metal or metalloid to those atoms.", "Electrons between the atoms, as in an electride, count as an atom's unless the density has a maximum there.", "The values leave out spin–orbit coupling."], "caution": "The crystal's structure or ground state is in some doubt; see the notes after the results.", "values": {"mean_charges_e": {"Sc": 1.56, "Au": -2.03, "Zn": -1.1}, "mean_basin_volumes_Å3": {"Sc": 11.6, "Au": 29.7, "Zn": 22.7}}, "structure": {"cell": {"a": 4.728, "c": 3.377}, "sites": [["Sc", "2e", 0, 0.5, 0.5], ["Au", "1a", 0, 0, 0], ["Zn", "1c", 0.5, 0.5, 0]], "relaxed_in": "r²SCAN", "starting_structure": "a calculated one from the Open Quantum Materials Database"}, "ground_state": {"method": "r²SCAN", "program": "our DFT code", "energy_above_hull_meV_per_atom": 0, "magnetic_order": "none"}, "notes_on_the_results": {"notes": ["The remaining notes are on the crystal's structure and ground state.", "Learned potentials relaxed some other structures of this formula and put them higher, and DFT didn't calculate them, so one may still be lower."]}, "run_times": {"this_property": ["Our DFT code, r²SCAN single point with Bader charges (4 atoms, 2,816 k-points): 23 s on 4 vCPUs (AMD EPYC)."]}}